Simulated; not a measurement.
{"formula": "AgHgBr3", "space_group": "Cmc2_1", "property": "band gap under pressure", "method": {"name": "r²SCAN+rVV10, from cells of slightly less and more volume with the shape and atoms relaxed, at 0 K", "program": "dft", "known_error": "In our tests of r²SCAN on nine mostly stiff crystals without moments, the gap's dE/d ln V was on average 1.0 eV from the measured one and its dE/dP 7 meV per GPa, though a soft crystal's error per GPa can be many times that."}, "notes": ["Its molecules, chains or layers are only weakly bound to one another, so the modulus, and any slope per GPa, is rough.", "The slopes leave out spin–orbit coupling, which can change them.", "The remaining notes are on the crystal's structure and ground state.", "r²SCAN+rVV10 puts Cu's and Ag's filled d levels too high, so such a compound's gap is typically 1 to 2 eV too narrow, and can close."], "caution": "Some of these results are doubtful; see the notes after them.", "values": {"gap_slope_with_pressure_meV_per_GPa": -126, "gap_slope_with_log_volume_eV": 2.34, "least_direct_gap_slope_with_log_volume_eV": 2.34, "hydrostatic_bulk_modulus_GPa": 18.6}, "structure": {"cell": {"a": 4.252, "b": 19.818, "c": 6.909}, "sites": [["Ag", "4a", 0, 0.1624, 0], ["Hg", "4a", 0, 0.3701, -0.0358], ["Br", "4a", 0, 0.0647, 0.2932], ["Br", "4a", 0, 0.2665, 0.7268], ["Br", "4a", 0, 0.4056, 0.3169]], "relaxed_in": "r²SCAN+rVV10", "starting_structure": "a calculated one from the Alexandria database"}, "ground_state": {"method": "r²SCAN+rVV10", "program": "dft", "energy_above_hull_meV_per_atom": 31, "band_gap_eV": 1.12, "band_gap_with_spin_orbit_eV": 1.12, "magnetic_order": "none"}, "notes_on_the_results": {"notes": ["With 2% less and more volume (steps of 0.02 in ln V), and the shape and atoms relaxed, the pressure changes by +0.39 and −0.35 GPa, which is a bulk modulus of 18.6 GPa. Each 1% of volume changes a by −0.02%, b by 0.71% and c by 0.31%.", "The r²SCAN+rVV10 gap changes by −47 meV when squeezed and by +46 meV when stretched, so dE/d ln V is 2.34 eV and dE/dP is −125.9 meV per GPa.", "The gap stays direct, so the least direct gap has nearly the same slope.", "In this method a strain lowers the structure's energy, so it is mechanically unstable, and these results are for it with its symmetry kept.", "The remaining notes are on the crystal's structure and ground state.", "The crystal's relaxation moved far from the starting structure."]}, "run_times": {"this_property": ["r²SCAN+rVV10 relaxation in a fixed cell, 8 runs (10 atoms, 162 k-points): from 15 s (1 step) to 33 s (6 steps) on 16 vCPUs (Intel Xeon), summing to 3.0 min.", "r²SCAN+rVV10 single point with band energies, 3 runs (10 atoms, 36 k-points, bands at 30 k-points): 10 s each on 4 vCPUs (AMD EPYC), summing to 30 s.", "Together these used 49 vCPU-minutes."]}}